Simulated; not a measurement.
{"formula": "CsCaCrCl6", "space_group": "P312", "property": "relaxed structure and formation energy", "method": {"name": "r²SCAN+U+rVV10 (U = 1 eV on Cr)", "program": "dft", "known_error": "On oxides and halides with a U in our tests, it missed measured formation enthalpies by 0.03 eV per atom and volumes by 2% on average. Its competing phases and elements may have used any of our builds. Put on one zero, their energies agreed within 0.13 meV per atom in nine of ten, but about one magnetic run in fifty ended in another state."}, "notes": ["A learned potential took the relaxation's first steps, and DFT finished it. No distortion of lower symmetry was looked for, except any that an order of spins or orbitals brings, so the crystal may be unstable against one.", "The hull is built from a list of measured and predicted phases of these elements, in the same method. Most of those were relaxed by a learned potential and then loosely by DFT, which in a few left the potential's cell as it was.", "The energies of the metals with a U, and of O₂, F₂ and Cl₂, each have a shift that is fitted to measured formation enthalpies.", "The formation energy is relative to bcc Cs, fcc Ca, Cr's fitted energy and Cl₂'s fitted energy.", "Our list of phases has no other structure of this formula, so none was compared.", "In our tests on five chlorides and bromides, the gap in r²SCAN with a U was up to 1.5 eV too narrow.", "r²SCAN+U+rVV10 can choose the wrong magnetic order, or give one to a crystal that really has none."], "caution": "Some of these results are doubtful; see the notes after them.", "values": {"formation_energy_eV_per_atom": -2.045, "energy_above_hull_meV_per_atom": 57, "band_gap_eV": 3.05, "gap_is_direct": true, "least_direct_gap_eV": 3.05, "density_g_per_cm3": 2.5, "volume_Å3_per_atom": 32.26, "magnetic_order": "ferromagnetic", "kind_of_order_is_decided_in_this_method": false, "net_moment_μB_per_formula_unit": 3.0, "dimensions_of_bonding": 3, "is_polar": false, "nearest_neighbours_Å": {"Cr–Cl": 2.37, "Ca–Cl": 2.71, "Cs–Cl": 3.42}, "neighbours": {"Cs": "6 Cl at 3.42 Å", "Ca": "6 Cl at 2.71 Å [CaCl₆ octahedron, angles 75 to 96°]", "Cr": "6 Cl at 2.37 Å [CrCl₆ octahedron]", "Cl": "1 Cr at 2.37 Å, 1 Ca at 2.71 Å and 1 Cs at 3.42 Å"}, "shortest_distances_of_other_pairs_Å": {"Ca–Cr": 3.84}, "lowest_mixture_of_other_formulas": [{"formula": "Cs3Cr2Cl9", "space_group": "P6_3/mmc", "share_of_atoms": 0.518, "formation_energy_eV_per_atom": -1.889, "structure_is_from": "the Materials Project"}, {"formula": "CaCl2", "space_group": "Pbca", "share_of_atoms": 0.333, "formation_energy_eV_per_atom": -2.734, "structure_is_by_analogy": true}, {"formula": "CrCl3", "space_group": "R-3", "share_of_atoms": 0.148, "formation_energy_eV_per_atom": -1.428, "structure_is_from": "the Materials Project"}], "energy_above_that_mixture_meV_per_atom": 57}, "structure": {"cell": {"a": 6.644, "c": 7.594}, "sites": [["Cs", "1a", 0, 0, 0], ["Ca", "1d", "1/3", "2/3", 0.5], ["Cr", "1f", "2/3", "1/3", 0.5], ["Cl", "6l", 0.3844, 0.0394, 0.6835]], "relaxed_in": "r²SCAN+U+rVV10 (U = 1 eV on Cr)", "before_relaxation": {"source": "a calculated one from the Alexandria database", "space_group": "P312", "cell": {"a": 6.768, "c": 7.694}, "sites": [["Cs", "1a", 0, 0, 0], ["Ca", "1d", "1/3", "2/3", 0.5], ["Cr", "1f", "2/3", "1/3", 0.5], ["Cl", "6l", 0.3906, 0.0412, 0.6816]]}}, "notes_on_the_results": {"notes": ["The lowest orders that were compared lie within 1 meV per magnetic atom of each other, so in this method the crystal would order only below about 10 K, if at all, unless other pairs of spins couple more strongly.", "Through its 6 Cl, Ca shares edges with 3 Cr. Through its 6 Cl, Cr shares edges with 3 Ca. That count leaves out Cs.", "The CaCl₂ in the mixture lies 10 meV per atom below a measured form, which is in space group Pnnm (COD 1011280).", "The magnetic order is undecided, since the lowest states are too close to rank with confidence.", "Occupations of the d shells' natural orbitals, out of 1 for each spin, with U = 1 eV on Cr: Cr, majority 0.98 × 3, 0.37 × 2 and minority 0.25 × 2, 0.08 × 3.", "The band gap is direct, at a point near k = (0.67, −0.33, 0.08). Both edges of the gap belong to the majority spin. Here k is in the reciprocal axes of the conventional cell."]}, "run_times": {"relaxation_and_ground_state": ["The learned potential PET-OMat, first guess at the structure, which DFT may not use (9 atoms): 7 s on 4 vCPUs (AMD EPYC).", "r²SCAN+U+rVV10 single point, 8 runs: from 12 s (9 atoms, 3×3×3 k-mesh, light settings) to 49 s (9 atoms, 150 k-points, spin-polarised) on 4 vCPUs (Intel Xeon), summing to 3.4 min.", "r²SCAN+U+rVV10 single point (18 atoms, 75 k-points, spin-polarised): 9 s on 16 vCPUs (AMD EPYC).", "r²SCAN+U+rVV10 relaxation (9 atoms, 48 k-points, spin-polarised, 5 steps): 15 s on 16 vCPUs (Intel Xeon).", "r²SCAN+U+rVV10 single point with band energies, 2 runs (9 atoms, 150 k-points, spin-polarised): 17 s (bands at 9 k-points) and 27 s (bands at 36 k-points) on 16 vCPUs (Intel Xeon).", "Together these used 32 vCPU-minutes."]}}